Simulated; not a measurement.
{"formula": "CsSbPo2", "space_group": "P2_1/c", "property": "point defect", "of": {"defect": "Sr on Cs's site"}, "method": {"name": "HSE06 supercell at one k-point, with the atoms held where r²SCAN+rVV10 left them after a search in PBEsol, and corrected for its size", "program": "VASP 6.6.1, with our DFT code for the band gap and the permittivities, and pydefect 0.10.1 for the correction", "known_error": "Twenty donors' levels were 0.13 eV from measured ones on average, but the eight deeper than 0.1 eV were 0.3 off and the worst 1.2."}, "notes": ["Charges from +1 to −1 were calculated, in a supercell of 48 atoms whose images lie 11.1 Å apart. There, at one mean-value k-point, away from Γ, VASP relaxed twelve defect structures with PBEsol, and then, with r²SCAN+rVV10, the best at each charge that the defect held. A relaxation stops, often at its first step in the second functional, once it is predicted to gain under 4 meV more in the first or 8 meV in the second, and that gain is counted. One that runs out of steps may have up to 50 meV left. The size correction (after Kumagai and Oba) uses a static permittivity of 10 to 34 by axis.", "Only the nearest neighbours are listed, so longer bonds may be left out.", "A shallow level's depth isn't the hybrid's own, since the model takes its mass and permittivity from the study in r²SCAN.", "The remaining notes are on the crystal's structure and ground state.", "Rough estimates, from structures that learned potentials relaxed, put some other structures of this formula higher, and DFT didn't calculate them.", "Nearly all the compounds of Po from which the hull is built are copies of like elements' compounds, so a missing competing phase is likelier than usual.", "The ground state's band edges weren't searched for again with spin–orbit coupling, so its gap with that may be too wide. The ground state's two gaps alone don't show whether spin–orbit coupling has inverted the bands.", "Without spin–orbit coupling, the gap in r²SCAN+rVV10 of a compound of Pb, Bi or Po can be far wider than the real one, as it is in PbTe and Bi₂Te₃.", "With spin–orbit coupling a gap in r²SCAN+rVV10 is usually too narrow, unless the bands are inverted, so it needn't be nearer the real one than the gap without."], "structure": {"cell": {"a": 7.769, "b": 11.117, "c": 8.245, "beta": 103.47}, "sites": [["Cs", "4e", 0.1905, 0.0479, 0.2784], ["Sb", "4e", 0.4099, 0.6716, 0.3715], ["Po", "4e", 0.1449, 0.7564, 0.5354], ["Po", "4e", 0.3229, 0.0782, 0.7883]], "relaxed_in": "r²SCAN+rVV10", "starting_structure": "a guess, made by putting other elements into another crystal's structure, with its cell estimated from like compounds, by learned potentials and a fit to DFT's volumes"}, "values": {"host_band_gap_eV": 0.75, "stable_charges": [1, 0], "transition_levels": [{"charges": "+1/0", "above_valence_band_eV": 0.75, "below_conduction_band_eV": 0.0, "kind": "shallow donor"}]}, "ground_state": {"method": "r²SCAN+rVV10", "program": "our DFT code", "energy_above_hull_meV_per_atom": 20, "magnetic_order": "none"}, "notes_on_the_results": {"notes": ["VASP then ran HSE06 on three of the defect's structures and on the perfect cell, with the atoms held. Those are the states that were stable in r²SCAN or might become so, and the hybrid hasn't tested any other charge. The valence-band top is the perfect cell's highest level, moved by r²SCAN's step from its k-point to the true top, and the gap of 0.7 eV is HSE06's by our DFT code. These values leave out spin–orbit coupling, which narrows the ground state's gap by 0.19 eV.", "As the Fermi level rises through the gap, the defect's charge goes from +1 to 0. (+1/0) is shallow: no deeper state of its electron was found, and a hydrogen-like model with a calculated band mass of 0.21 free-electron masses binds it by under 0.01 eV. No negative state was found to be stable in the gap (though the crossing (+1/−1) lies only 0.18 eV inside the conduction band).", "Counting from the valence-band top, the study from r²SCAN+rVV10's energies, in the same gap, has (+1/0) shallow, under 0.01 eV from the conduction-band bottom by a hydrogen-like model.", "At a charge of +1, it has 8 Po at 3.47 to 4.09 Å, 4 Sb at 4.05 to 4.52 Å and 1 Cs at 4.75 Å, where Cs had 5 Sb at 3.85 to 4.85 Å, 9 Po at 3.91 to 4.41 Å and 1 Cs at 4.96 Å (of which 1 Sb is now 5.32 Å away and 1 Po is now 4.54 Å away), and lies 0.7 Å off the site, and 2 Po atoms have moved 1.4 to 1.5 Å off their sites."]}, "run_times": {"this_property": ["Our DFT code, r²SCAN single point (16 atoms, 12 k-points): 47 s on 4 vCPUs (Intel Xeon).", "Our DFT code, r²SCAN single point (16 atoms, 60 k-points): 35 s on 16 vCPUs (Intel Xeon).", "Our DFT code, r²SCAN single point with band energies, 3 runs (16 atoms, 45 k-points): from 19 s (bands at 4 k-points) to 62 s (bands at 100 k-points) on 16 vCPUs (Intel Xeon), summing to 2.1 min.", "Our DFT code, HSE06 single point with band energies (16 atoms, 20 k-points, bands at 5 k-points): 4.0 min on 32 vCPUs (AMD EPYC).", "Our DFT code, r²SCAN DFPT Γ-point phonons, permittivity and Born charges with their ground state (16 atoms, 60 k-points): 2.4 h on 16 vCPUs (Intel Xeon).", "pydefect, finite-size charge corrections, 18 runs: 2 to 4 s each on 4 vCPUs (AMD EPYC), summing to 52 s.", "Its runs, timed or not, include those on the perfect crystal, and the semilocal search for the defect's structures."]}}